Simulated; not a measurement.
{"formula": "Co5Al2SiB2", "space_group": "P4/mbm", "property": "electric field gradients and quadrupole couplings", "method": {"name": "r²SCAN", "program": "dft", "known_error": "In our tests on 74 crystals, none a known magnet or with a U, 83 quadrupole couplings lay typically 10% from the measured ones, but small ones can be far off, and in four salts with nearly degenerate d orbitals Fe's Mössbauer splittings were mostly 1.6 to 3 times too large."}, "notes": ["The gradients are for atoms at rest. Vzz is the tensor's principal value of largest size. A coupling is the size of eQVzz/h, for the isotope's tabulated quadrupole moment Q (Stone, IAEA, INDC(NDS)-0833, 2021). A site's number counts its element's sites in the structure's order.", "The gradients are those of the magnetic state, whose order, uneven filling of the orbitals or slight distortion can give a site a gradient or an asymmetry that the structure's symmetry forbids. Where it makes a site's atoms differ, the largest is given. An NQR line leaves out the hyperfine field of that order, which would split it.", "The remaining notes are on the crystal's structure and ground state.", "r²SCAN puts the magnetic metals Cr, Fe and Co too low in energy beside many of their compounds, so one that has been made can seem unstable, most of all where that element is among its competing phases."], "caution": "Some of these results are doubtful; see the notes after them.", "values": {"sites": {"Co1": {"Vzz_1e21_V_per_m2": 4.76, "asymmetry": 0.4, "isotope": "59Co", "quadrupole_coupling_size_MHz": 48.4, "highest_NQR_line_MHz": 10.2}, "Co2": {"Vzz_1e21_V_per_m2": 1.94, "asymmetry": 0.86, "isotope": "59Co", "quadrupole_coupling_size_MHz": 19.7, "highest_NQR_line_MHz": 3.88}, "Al": {"Vzz_1e21_V_per_m2": 1.49, "asymmetry": 0.54, "Vzz_axis": "at right angles to c", "isotope": "27Al", "quadrupole_coupling_size_MHz": 5.28, "highest_NQR_line_MHz": 1.51}, "Si": {"Vzz_1e21_V_per_m2": 2.02, "asymmetry": 0.0}, "B": {"Vzz_1e21_V_per_m2": -0.48, "asymmetry": 0.46, "isotope": "11B", "quadrupole_coupling_size_MHz": 0.474, "highest_NQR_line_MHz": 0.245}}}, "structure": {"cell": {"a": 8.432, "c": 2.746}, "sites": [["Co", "2c", 0, 0.5, 0.5], ["Co", "8j", 0.0727, 0.2111, 0.5], ["Al", "4g", 0.1742, 0.6742, 0], ["Si", "2a", 0, 0, 0], ["B", "4g", 0.3754, 0.8754, 0]], "relaxed_in": "r²SCAN", "starting_structure": "a calculated one from the Alexandria database"}, "ground_state": {"method": "r²SCAN", "program": "dft", "energy_above_hull_meV_per_atom": 13, "magnetic_order": "ferromagnetic", "kind_of_order_is_decided_in_this_method": false}, "notes_on_the_results": {"notes": ["By Löwdin's projections, Al's p orbital along the axis of Vzz holds 0.74 electrons, and the two across it 0.76 each on average. These counts move charge from anions to cations, so they compare only between sites with like neighbours, and to about 0.03 electron. In our tests an imbalance of under 0.2 electron followed the gradient poorly.", "At Co1, Co2, Si and B, a coarser mesh of k-points may change the gradient by up to a quarter, or by 0.04 × 10²¹ V/m² where it is small.", "Where the asymmetry is near 1, Vzz's sign and axis say little.", "The remaining notes are on the crystal's structure and ground state.", "The magnetic order is undecided, since the lowest states are too close to rank with confidence. DFT often gives a metal weak moments that the real one lacks, so this one's may not be real."]}, "run_times": {"this_property": ["r²SCAN single point with electric field gradients, 2 runs (20 atoms, spin-polarised): 34 s (450 k-points) and 68 s (960 k-points) on 16 vCPUs (AMD EPYC).", "r²SCAN single point (20 atoms, 450 k-points, spin-polarised): 43 s on 16 vCPUs (AMD EPYC).", "Together these used 39 vCPU-minutes."]}}